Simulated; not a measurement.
{"formula": "Li3N", "space_group": "P6/mmm", "property": "the gap and the moments in a hybrid functional", "method": {"name": "a hybrid functional, starting from the crystal as relaxed in r²SCAN", "program": "dft", "settings": {"hybrid": "PBE0"}, "run_in": "PBE0", "as_run": ["The DFT code calculated the crystal as relaxed in r²SCAN, with no atom moved, in PBE0, which has 25% exact exchange at every range, with the rest of exchange and correlation from PBE."], "in_general": "Bands and any moments are made self-consistent in the hybrid from the ground state's magnetic order, with atoms held and without spin–orbit coupling. The less a crystal screens, the more exact exchange it needs. In our tests against 125 nonmagnetic solids' measured gaps, HSE06 was mostly nearer where PBE0 gave under 5 eV, which averaged 0.5 too wide. PBE0 was nearer above. Beyond 6.5 eV both fell short. The DFT code gives the levels and the moments, and our own scripts find the band edges among them."}, "notes": ["The DFT code calculated the crystal as relaxed in r²SCAN, with no atom moved, in PBE0, which has 25% exact exchange at every range, with the rest of exchange and correlation from PBE."], "structure": {"cell": {"a": 3.61, "c": 3.856}, "sites": [["Li", "1a", 0, 0, 0], ["Li", "2d", "1/3", "2/3", 0.5], ["N", "1b", 0, 0, 0.5]], "relaxed_in": "r²SCAN", "starting_structure": "a measured one from the Crystallography Open Database"}, "values": {"band_gap_by_PBE0_in_eV": 2.67}, "notes_on_the_results": {"notes": ["Band gap (PBE0): 2.67 eV, indirect, from A to Γ. The least direct gap is 2.88 eV, at Γ. r²SCAN's own gap is 1.48 eV, and its least direct gap is 1.69 eV."]}, "run_times": {"this_calculation": ["PBE0 single point with band energies (4 atoms, 448 k-points, bands at 4 k-points): 23 s on 16 vCPUs (AMD EPYC)."]}}